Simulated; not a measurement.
{"formula": "Mn2VTe4", "space_group": "C2/m", "property": "Bader charges", "method": {"name": "r²SCAN, with Bader's analysis of the density", "program": "our DFT code", "known_error": "In our tests on over 100 crystals, our DFT code's and VASP's mean charges of an element differed by 0.01 e in the median, and by about 0.3 e at most, in perchlorates, where our DFT code's match a calculation with all the electrons."}, "notes": ["Sites are numbered by element in the order of the structure's list, and are given only where an element's atoms differ by 0.05 e or more.", "A Bader charge is not an oxidation state: in a salt it's usually smaller, and in an alloy it also counts how the atoms share the space.", "Our own script averages the atoms' charges, and gives any maximum of the density on a bond between two like atoms of a non-metal or metalloid to those atoms.", "Electrons between the atoms, as in an electride, count as an atom's unless the density has a maximum there.", "The values leave out spin–orbit coupling.", "The remaining notes are on the crystal's structure and ground state.", "r²SCAN can give a metal moments that are too large, or that the real one lacks, and can choose the wrong order."], "values": {"mean_charges_e": {"Mn": 0.97, "V": 1.11, "Te": -0.76}, "charges_of_unlike_sites_e": {"Te1": -0.7, "Te2": -0.82}, "mean_basin_volumes_Å3": {"Mn": 13.4, "V": 12.5, "Te": 34.8}}, "structure": {"cell": {"a": 14.124, "b": 4.079, "c": 7.034, "beta": 118.29}, "sites": [["Mn", "4i", 0.2625, 0, 0.2828], ["V", "2a", 0, 0, 0], ["Te", "4i", 0.1128, 0, 0.4477], ["Te", "4i", 0.3694, 0, 0.0254]], "relaxed_in": "r²SCAN", "starting_structure": "a calculated one from the Alexandria database"}, "ground_state": {"method": "r²SCAN", "program": "our DFT code", "energy_above_hull_meV_per_atom": 49, "magnetic_order": "ferromagnetic"}, "run_times": {"this_property": ["Our DFT code, r²SCAN single point with Bader charges (7 atoms, 480 k-points, spin-polarised): 41 s on 16 vCPUs (AMD EPYC)."]}}